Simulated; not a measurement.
{"formula": "Fe3Ni2Pd2", "space_group": "Cmmm", "property": "orbital make-up of the electronic states", "method": {"name": "r²SCAN, with Löwdin's projections of the states", "program": "our DFT code", "known_error": "In our tests on 61 crystals, our DFT code and VASP agreed within 0.05 eV on a centre and 1 point on a share nine times in ten, but another choice of orbitals often changes a share by 10 to 60% of itself, and typically moves a centre by 0.1 eV, or by 0.3 for an early metal's d and 0.7 for a metal's p."}, "notes": ["Our DFT code projects the states on free atoms' orbitals, made orthogonal by Löwdin's method, and our own script averages over energy, so counts and shares are approximate.", "A shell's centre is the mean energy of the middle 80% of its filled states, over all its element's atoms, and its marks are the means around their 10% and 90% points. Its count includes its share of the bonds, so a formally empty shell has one too.", "Energies are from the Fermi level, and states are counted down to −12 eV. A shell may have gaps between its marks, so its centre is a mean and needn't be a level. Weight in a distant band can pull a mark far out, and the centre too.", "Densities of states are of both spins, and are converged to about 5%, except beside narrow peaks and in dips. Those at the Fermi level are averaged over about 0.1 eV, so beside a steep edge they take in its tail.", "The rest of the states lies in shells that aren't named, such as most elements' outer s, or in no orbital, as between the atoms. Most metals' empty p shells aren't projected on, so their neighbours' counts and shares take in part of that weight.", "The remaining notes are on the crystal's structure and ground state.", "r²SCAN puts the magnetic metals Cr, Fe and Co too low in energy beside many of their compounds, so one that has been made can seem unstable, most of all where that element is among its competing phases.", "r²SCAN can give a metal moments that are too large, or that the real one lacks, and can choose the wrong order."], "values": {"filled_shells": {"Fe 3d": {"electrons_per_atom": 6.5, "centre_eV": -3.36, "lower_mark_eV": -5.3, "upper_mark_eV": -0.9}, "Ni 3d": {"electrons_per_atom": 8.8, "centre_eV": -2.36, "lower_mark_eV": -4.3, "upper_mark_eV": -1.0}, "Pd 4d": {"electrons_per_atom": 9.3, "centre_eV": -3.51, "lower_mark_eV": -5.4, "upper_mark_eV": -1.5}}, "states_at_the_fermi_level_per_eV_per_atom": 0.61, "mean_states_per_eV_per_atom_in_ranges_from_the_fermi_level": {"−1.5 to 0 eV": 0.99, "−0.3 to 0 eV": 0.58, "0 to 0.3 eV": 0.67, "0 to 1.5 eV": 0.94}, "shares_at_the_fermi_level_percent": {"Fe 3d": 51, "Ni 3d": 21, "Pd 4d": 9, "the rest": 19}, "states_at_the_fermi_level_per_eV_per_atom_of_its_element": {"Fe 3d": 0.73, "Ni 3d": 0.44, "Pd 4d": 0.19}}, "structure": {"cell": {"a": 3.717, "b": 18.181, "c": 2.645}, "sites": [["Fe", "2a", 0, 0, 0], ["Fe", "4i", 0, 0.1609, 0], ["Ni", "4j", 0, 0.2879, 0.5], ["Pd", "4j", 0, 0.4247, 0.5]], "relaxed_in": "r²SCAN", "starting_structure": "a calculated one from the Alexandria database"}, "ground_state": {"method": "r²SCAN", "program": "our DFT code", "energy_above_hull_meV_per_atom": 97, "magnetic_order": "ferromagnetic"}, "notes_on_the_results": {"notes": ["Within 1.5 eV of the Fermi level the density of states, per eV and atom and averaged over about 0.1 eV, is highest (1.90) at the lower end of that range. Within 1.5 eV of the Fermi level it is lowest (0.57) at −0.15 eV."]}, "run_times": {"this_property": ["Our DFT code, r²SCAN single point with density of states (7 atoms, 1,300 k-points, 8,100-point k-mesh for the density of states, spin-polarised): 2.1 min on 16 vCPUs (Intel Xeon)."]}}